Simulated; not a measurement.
{"material": "amorphous SiO₂/largely crystalline HfO₂ with an oxide layer of 75% P and 25% Po", "family": "dipole layers between amorphous silica and largely crystalline hafnia", "design": {"dopant": "P", "codopant": "Po", "share": 25}, "added_cations_1e14_per_cm2": {"P": 5.44, "Po": 1.81}, "method": "Learned potentials made this structure. NEP89 quenched the two films, and PET-MAD relaxed them, and then, with every mass set to 25 u, melted the middle of the stack at 5000 K, held it at 3200 K for 4.5 ps, cooled it to 1400 K in 9 ps and then to 100 K, and relaxed it. r²SCAN at 500 eV (PAW, Γ point, dipole correction) then relaxed it for up to 12 steps, towards 0.12 eV/Å. Atoms tagged 0 stayed where the potentials put them, and those tagged 2 moved as one body. The undoped stacks' and crystalline oxides' values were calculated beforehand in the DFT code, with the same PAW files. A threshold shift is the vacuum step of a blank, which is the same stack with a layer of HfO₂, less this stack's. In trials with P alone, no chain of bonds joined the silica to the hafnia in 3 of 16 cells. The shift of such a cell is that of two separate faces with the oxide between them, and not of a bonded gate stack.", "check_against_measurements": "This method missed its check: for six elements, differences between mean shifts were 0.32 V off, where 0.25 was allowed and predicting no change gives 0.44. That supports a large change's direction, and not its size. The other quantities are unchecked. No measured shift was compared for P. No measured shift was compared for Po.", "limits": "There is no silicon channel, gate metal or fixed charge, and the layer was put at the interface by hand. The potentials have no explicit long-range electrostatics. PET-MAD's energies favour large dipoles more than r²SCAN's do, so it probably exaggerates differences between layers. The slab's free faces can set its gap. The melt's height is fixed by an assumed volume for each oxide, which the added thickness mostly repeats.", "note": "This is one small glass. Its step scatters from glass to glass by 0.6 to 1.2 V, depending on the layer, so only the mean of many is a prediction. A state's shares are as the DFT code divides it among the atoms, and another division would give other shares.", "zero_of_the_shifts": "The blank only adds HfO₂ to HfO₂, which should shift nothing, yet its vacuum step lies 0.26 ± 0.05 V from that of the stack with no layer, for an unknown cause. So the zero of these shifts is unsure by about that much, and those from the blank were mostly more negative than the measured ones.", "threshold_shift_of_all_cells_V": {"mean": -1.216, "standard_error": 0.086, "cells": 121, "mean_from_the_stack_with_no_layer": -0.967}, "r2SCAN": {"vacuum_step_hafnia_less_silica_eV": -0.613, "slab_gap_eV": 3.079, "highest_filled_state_shares": {"O": 0.94, "Si": 0.0, "Hf": 0.05, "P": 0.0, "Po": 0.0}, "lowest_empty_state_shares": {"O": 0.48, "Si": 0.01, "Hf": 0.02, "P": 0.02, "Po": 0.47}, "threshold_shift_V": -1.332, "largest_force_left_eV_per_angstrom": 0.258, "dopants": {"P": {"effective_coordination_number": 3.86, "oxygen_bond_angstrom": 1.537, "share_of_its_oxygens_on_Si": 0.26, "share_of_its_oxygens_on_Hf": 0.39}, "Po": {"effective_coordination_number": 4.42, "oxygen_bond_angstrom": 2.124, "share_of_its_oxygens_on_Si": 0.11, "share_of_its_oxygens_on_Hf": 0.44}}, "Si_O_Si_bridges": 44, "oxygens_on_one_Si": 8, "O_O_bonds": 0}, "structure_from_the_learned_potentials": {"cell_angstrom": [10.5, 10.5, 30.0], "elements": "O O O O O Si Si O Si Si Si Si O O O O O O Si O O O Si O Si Si O Si Si O O O O O O Si O O O O Si O O O O Si Si Si O O O Si Si Si O O O O O O O Si O O O Si O O Si Si O O Hf Hf O Hf Hf O Hf O O O O O Hf O O O O Hf O O Hf Hf Hf Hf Hf O Hf O O Hf Hf O O O O O O O O Hf O O Hf O Hf O O O O O Hf O O Hf O O O O O Hf O O O O Hf O Hf O O O Hf O O O O O O P O P O O O O O Po O O P O O P O P Po O O P O", "tags": "111000101010110100111100010011000101110011101011010100111101110001110000212121122211121111122121111122212111222222222221211111122122211121121222111111111111111111111111111", "positions_angstrom": [[10.311, 8.196, 8.039], [1.507, 7.746, 9.887], [9.393, 1.469, 11.841], [3.056, 2.138, 5.203], [9.836, 2.84, 7.496], [6.588, 8.017, 8.453], [9.558, 8.286, 11.248], [6.633, 6.939, 7.249], [2.908, 8.243, 9.274], [5.746, 5.693, 6.761], [2.013, 2.853, 15.032], [9.728, 3.36, 5.942], [9.684, 9.534, 10.209], [9.856, 5.399, 13.692], [7.892, 8.933, 8.298], [1.595, 1.453, 11.897], [4.562, 0.267, 6.371], [6.863, 2.815, 7.436], [6.668, 7.662, 11.571], [0.154, 3.677, 11.611], [2.8, 1.693, 14.197], [6.458, 7.489, 9.97], [1.737, 2.535, 6.037], [1.404, 1.349, 7.113], [3.181, 6.99, 6.616], [0.251, 7.049, 9.128], [0.522, 5.616, 8.445], [4.098, 9.515, 7.237], [8.079, 1.285, 12.773], [3.638, 10.34, 12.487], [2.936, 9.624, 8.389], [5.341, 8.984, 8.126], [10.031, 4.957, 6.067], [8.284, 10.412, 13.614], [1.696, 6.51, 6.215], [0.262, 2.089, 11.225], [3.844, 8.494, 10.533], [2.887, 7.949, 12.914], [3.284, 7.019, 8.251], [5.412, 4.876, 8.122], [3.037, 1.323, 12.633], [0.411, 1.811, 9.636], [6.783, 6.169, 12.161], [1.871, 3.975, 6.806], [1.399, 5.89, 12.192], [6.883, 3.196, 5.841], [1.424, 7.332, 12.929], [0.568, 4.651, 12.828], [3.531, 8.483, 6.114], [9.059, 7.51, 14.816], [0.426, 2.668, 5.081], [3.967, 8.82, 12.105], [5.512, 3.273, 8.236], [0.095, 1.511, 8.069], [9.65, 6.932, 10.319], [8.092, 8.34, 11.89], [1.398, 3.826, 13.917], [0.24, 8.325, 12.357], [6.562, 4.777, 5.712], [4.162, 2.254, 11.919], [6.732, 1.333, 11.827], [9.366, 9.405, 8.611], [9.449, 0.382, 7.971], [4.343, 6.039, 6.036], [8.344, 2.953, 5.234], [5.656, 2.482, 11.358], [5.587, 2.706, 9.753], [5.522, 8.467, 12.375], [0.892, 5.282, 6.907], [4.426, 1.811, 5.994], [4.299, 2.592, 7.417], [5.72, 2.302, 5.146], [7.41, 1.774, 24.489], [0.378, 3.1, 20.636], [2.158, 0.63, 24.908], [0.415, 8.38, 20.829], [3.91, 1.78, 24.488], [5.66, 9.119, 21.281], [9.011, 0.12, 19.244], [2.154, 5.884, 24.916], [0.407, 3.033, 22.91], [9.158, 8.323, 24.857], [5.611, 4.162, 21.232], [0.421, 9.86, 19.401], [4.04, 2.692, 20.832], [5.662, 0.63, 24.911], [5.624, 10.005, 17.766], [5.524, 2.005, 17.587], [2.187, 4.142, 21.257], [7.329, 2.682, 20.835], [9.216, 1.706, 20.489], [0.405, 5.559, 23.101], [3.905, 7.034, 24.486], [2.343, 0.122, 19.371], [9.158, 9.691, 23.379], [5.768, 5.387, 19.475], [7.409, 8.142, 20.727], [9.028, 9.54, 21.196], [8.866, 5.441, 19.463], [0.998, 7.087, 14.491], [9.155, 5.882, 24.919], [0.407, 1.776, 24.489], [5.659, 9.695, 23.383], [7.878, 9.003, 18.912], [5.657, 5.886, 24.915], [2.339, 9.524, 21.215], [7.851, 9.621, 16.297], [0.395, 4.838, 19.491], [7.41, 0.308, 23.091], [5.657, 3.072, 24.863], [9.158, 3.068, 24.871], [2.157, 9.697, 23.38], [2.154, 8.325, 24.852], [0.406, 8.285, 22.899], [7.408, 7.031, 24.488], [0.406, 0.312, 23.093], [9.157, 4.441, 23.396], [7.417, 3.031, 22.91], [5.654, 8.326, 24.858], [5.448, 5.352, 17.449], [3.908, 8.286, 22.9], [0.326, 2.608, 18.471], [2.375, 5.424, 19.587], [9.146, 4.149, 21.256], [0.7, 2.245, 15.885], [4.762, 3.675, 16.84], [3.955, 3.904, 19.099], [7.412, 8.28, 22.901], [3.906, 5.558, 23.103], [9.851, 0.679, 17.304], [3.911, 0.312, 23.095], [5.657, 4.446, 23.393], [2.159, 3.071, 24.863], [7.35, 3.961, 19.284], [5.714, 7.592, 19.279], [5.671, 1.71, 21.321], [0.406, 7.033, 24.485], [4.133, 6.17, 20.459], [3.957, 8.116, 20.719], [9.156, 0.625, 24.909], [7.268, 6.176, 20.656], [7.409, 5.558, 23.102], [2.154, 4.444, 23.392], [3.909, 3.034, 22.906], [1.788, 8.648, 16.826], [4.716, 5.313, 13.436], [4.279, 7.965, 16.687], [7.95, 2.482, 13.872], [3.249, 8.789, 18.862], [2.957, 7.97, 17.427], [4.348, 0.889, 19.396], [6.072, 5.057, 12.973], [5.828, 3.088, 15.171], [1.903, 0.932, 17.573], [6.254, 3.853, 11.987], [7.004, 1.029, 19.266], [2.09, 1.738, 20.527], [6.539, 7.972, 17.403], [2.648, 6.526, 17.934], [9.501, 7.151, 20.332], [5.653, 0.802, 18.5], [8.151, 3.594, 16.133], [7.854, 6.408, 18.066], [10.15, 6.367, 14.942], [2.956, 3.579, 16.084], [7.311, 3.448, 14.952], [9.394, 9.597, 15.173], [10.239, 5.731, 16.246], [1.881, 7.076, 20.619], [0.57, 1.654, 17.327], [7.172, 4.812, 14.094]]}, "structure_after_r2SCAN": {"cell_angstrom": [10.5, 10.5, 30.0], "elements": "O O O O O Si Si O Si Si Si Si O O O O O O Si O O O Si O Si Si O Si Si O O O O O O Si O O O O Si O O O O Si Si Si O O O Si Si Si O O O O O O O Si O O O Si O O Si Si O O Hf Hf O Hf Hf O Hf O O O O O Hf O O O O Hf O O Hf Hf Hf Hf Hf O Hf O O Hf Hf O O O O O O O O Hf O O Hf O Hf O O O O O Hf O O Hf O O O O O Hf O O O O Hf O Hf O O O Hf O O O O O O P O P O O O O O Po O O P O O P O P Po O O P O", "tags": "111000101010110100111100010011000101110011101011010100111101110001110000212121122211121111122121111122212111222222222221211111122122211121121222111111111111111111111111111", "positions_angstrom": [[10.303, 8.197, 8.038], [1.49, 7.755, 9.879], [9.256, 1.483, 11.481], [3.056, 2.138, 5.203], [9.836, 2.84, 7.496], [6.588, 8.017, 8.453], [9.542, 8.215, 11.257], [6.633, 6.939, 7.249], [2.9, 8.233, 9.271], [5.746, 5.693, 6.761], [2.036, 2.651, 14.968], [9.728, 3.36, 5.942], [9.659, 9.478, 10.232], [9.93, 5.15, 13.803], [7.892, 8.933, 8.298], [1.456, 1.283, 11.914], [4.562, 0.267, 6.371], [6.863, 2.815, 7.436], [6.651, 7.6, 11.578], [0.188, 3.594, 11.613], [2.782, 1.463, 14.142], [6.481, 7.495, 9.97], [1.737, 2.535, 6.037], [1.404, 1.349, 7.113], [3.181, 6.99, 6.616], [0.243, 7.047, 9.121], [0.522, 5.616, 8.445], [4.098, 9.515, 7.237], [8.035, 1.322, 12.533], [3.603, 10.244, 12.363], [2.936, 9.624, 8.389], [5.341, 8.984, 8.126], [10.031, 4.957, 6.067], [8.317, 10.51, 13.394], [1.696, 6.51, 6.215], [0.231, 2.031, 11.155], [3.853, 8.37, 10.529], [2.842, 7.884, 12.93], [3.284, 7.019, 8.251], [5.412, 4.876, 8.122], [2.948, 1.187, 12.557], [0.528, 1.818, 9.584], [6.715, 6.082, 12.089], [1.871, 3.975, 6.806], [1.369, 5.812, 12.215], [6.883, 3.196, 5.841], [1.396, 7.23, 12.989], [0.624, 4.519, 12.852], [3.531, 8.483, 6.114], [9.073, 7.139, 15.073], [0.426, 2.668, 5.081], [3.946, 8.712, 12.1], [5.512, 3.273, 8.236], [0.095, 1.511, 8.069], [9.642, 6.888, 10.303], [8.094, 8.226, 11.955], [1.558, 3.693, 13.849], [0.199, 8.22, 12.403], [6.562, 4.777, 5.712], [3.992, 2.183, 11.812], [6.601, 1.322, 11.733], [9.36, 9.404, 8.621], [9.449, 0.382, 7.971], [4.343, 6.039, 6.036], [8.344, 2.953, 5.234], [5.508, 2.462, 11.336], [5.522, 2.728, 9.743], [5.506, 8.392, 12.392], [0.892, 5.282, 6.907], [4.426, 1.811, 5.994], [4.299, 2.592, 7.417], [5.72, 2.302, 5.146], [7.719, 1.194, 24.093], [0.658, 2.474, 20.31], [2.466, 0.051, 24.512], [0.754, 7.81, 20.422], [4.218, 1.201, 24.093], [5.99, 8.558, 20.907], [9.33, -0.342, 18.996], [2.463, 5.304, 24.52], [0.716, 2.454, 22.514], [9.466, 7.744, 24.462], [5.919, 3.592, 20.816], [0.7, 9.319, 18.994], [4.293, 2.102, 20.435], [5.971, 0.05, 24.516], [5.858, 9.433, 17.504], [5.813, 1.434, 17.109], [2.483, 3.561, 20.856], [7.577, 2.129, 20.473], [9.426, 1.091, 20.413], [0.714, 4.98, 22.706], [4.214, 6.454, 24.09], [2.624, -0.497, 18.835], [9.467, 9.112, 22.984], [6.192, 4.878, 19.095], [7.737, 7.582, 20.307], [9.36, 8.94, 20.797], [9.251, 4.858, 18.971], [0.983, 6.947, 14.548], [9.464, 5.302, 24.523], [0.715, 1.197, 24.093], [5.967, 9.115, 22.988], [8.23, 8.522, 18.488], [5.966, 5.306, 24.52], [2.638, 8.954, 20.775], [7.657, 9.315, 15.762], [0.771, 4.036, 18.95], [7.718, -0.271, 22.695], [5.965, 2.493, 24.468], [9.467, 2.489, 24.476], [2.465, 9.118, 22.984], [2.463, 7.746, 24.456], [0.715, 7.706, 22.503], [7.717, 6.451, 24.092], [0.715, -0.268, 22.698], [9.466, 3.861, 23.001], [7.725, 2.452, 22.514], [5.962, 7.747, 24.462], [5.657, 4.811, 17.126], [4.217, 7.706, 22.504], [-0.002, 1.614, 18.249], [2.672, 4.85, 19.164], [9.508, 3.644, 20.833], [0.66, 2.021, 15.706], [4.875, 3.161, 16.642], [4.194, 3.281, 18.697], [7.721, 7.701, 22.506], [4.215, 4.979, 22.707], [10.072, -0.055, 16.66], [4.219, -0.268, 22.7], [5.966, 3.867, 22.998], [2.468, 2.492, 24.468], [7.7, 3.4, 18.905], [6.068, 7.064, 18.946], [5.932, 1.134, 20.925], [0.714, 6.453, 24.09], [4.45, 5.57, 19.998], [4.303, 7.502, 20.394], [9.465, 0.046, 24.514], [7.676, 5.631, 20.307], [7.718, 4.978, 22.706], [2.463, 3.865, 22.997], [4.218, 2.454, 22.511], [2.313, 8.522, 16.721], [4.643, 5.426, 13.465], [4.622, 7.393, 16.346], [8.06, 2.622, 13.507], [3.722, 8.23, 18.587], [3.351, 7.523, 17.152], [4.601, 0.426, 18.956], [5.962, 5.052, 12.981], [5.906, 2.799, 14.843], [2.028, 0.647, 17.206], [6.023, 3.822, 12.031], [7.296, 0.54, 18.85], [2.332, 1.135, 20.026], [6.851, 7.501, 17.058], [2.828, 6.119, 17.556], [9.918, 6.572, 19.769], [5.933, 0.293, 18.101], [8.202, 3.371, 15.898], [8.004, 5.817, 17.769], [10.219, 6.098, 15.07], [2.994, 3.288, 16.05], [7.344, 3.33, 14.724], [9.287, 9.354, 14.821], [10.492, 5.397, 16.326], [2.19, 6.457, 20.256], [0.602, 1.083, 16.948], [7.079, 4.799, 14.08]]}, "run_times": ["melt and quench of 2 cells with the learned potential PET-MAD, 64 runs (171 atoms): 2,550 to 6,141 s each on 4 vCPUs (AMD EPYC, Intel Xeon).", "r²SCAN relaxation, 126 runs (171 atoms): 370 to 3,231 s each on 16 vCPUs (AMD EPYC, Intel Xeon).", "HSE06 single point, 4 runs (171 atoms): 713 to 1,000 s each on 16 vCPUs (AMD EPYC)."]}